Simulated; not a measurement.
{"title": "First ligand exchange, on hydroxylated bixbyite In₂O₃(111), with 3.4 bridging OH per nm²: InMe₂(dmp) binds at O–H and loses dmp as NMe₂Pr", "sort": "first ligand exchange", "process": "Steps of this sort occur in a precursor's half-cycle of atomic layer deposition. These molecules and this surface are one of many combinations that were calculated for comparison, and need not be a working process.", "equation": "O–H* + InMe₂(dmp) → O–InMe₂* + NMe₂Pr", "notation": "A star marks what is bound to the surface. Me is methyl and dmp is 3-dimethylaminopropyl.", "surface": "hydroxylated bixbyite In₂O₃(111), with 3.4 bridging OH per nm²", "molecules": ["InMe₂(dmp), (3-dimethylaminopropyl)dimethylindium (DADI)", "NMe₂Pr, N,N-dimethylpropylamine"], "series": [{"series": "on several surfaces: InMe₂(dmp) binds at X–H and loses dmp as NMe₂Pr", "what_changes": "the surface", "here": "hydroxylated bixbyite In₂O₃(111), with 3.4 bridging OH per nm²"}, {"series": "on hydroxylated bixbyite In₂O₃(111), with 3.4 bridging OH per nm²: InMe₂(dmp) binds at O–H and loses L as HL", "what_changes": "which ligand L reacts", "here": "dmp"}], "method": {"slab": "The slab was cut from the bulk crystal, with 3 trilayers, of which the lowest is held. Water was split on it, at places that were sought with the learned potential PET-MAD and ranked in r²SCAN+rVV10. Its back has the same ending, which is held too. The cell has r²SCAN+rVV10's own lattice constants. For this record DFT relaxed all but the 49 held atoms of the slab's 138 (In₄₈H₁₂O₇₈), in a periodic cell of 14.32 by 14.32 Å at 120° (1.78 nm²) that is 30 Å high.", "dft": "Plane-wave PAW DFT in our DFT code, with a cutoff of 540 eV (around which the plane waves fade out), the Γ point alone, Gaussian smearing of 0.01 eV and a dipole correction. Each gas is one molecule in a box, at the same cutoff. Structures were converged on r²SCAN+rVV10's own forces, to 0.03 eV/Å unless a doubt says otherwise, by our optimiser, in which a learned potential only chooses the next point. Each energy is then a single point with a search for lower electronic states, magnetic ones included. The values in HSE06-D3(BJ), rev-vdW-DF2 and RPBE are such single points on r²SCAN+rVV10's structures, and not those methods' own minima or saddles. RPBE has no dispersion term, so can put a state that dispersion binds, as it does a large adsorbed molecule, far too high.", "search": "Paths were searched with the potential PET-MAD (PET-MAD-S 1.6, learned from r²SCAN without spin), with D3(BJ) added. From 14 choices of reacting atoms it relaxed 224 poses with the bonds half made, tried to climb from 33 of them to saddles, and drove the bonds from 20 other starts, and found 27 paths, repeats included. The choices were of these sorts: at an OH bonded to two In, with that group's own hydrogen; at an OH bonded to three In, with that group's own hydrogen; at an OH bonded to three In, with the proton of a neighbour, an OH bonded to three In; at an OH bonded to three In, with the proton of a neighbour, an OH bonded to two In; at an OH bonded to two In, with the proton of a neighbour, an OH bonded to three In; at an O atom bonded to three In, with the proton of a neighbour, an OH bonded to two In; at an OH bonded to two In, with that group's own hydrogen, from a start that also touches an O atom bonded to four In; at an OH bonded to three In, with that group's own hydrogen, from a start that also touches an OH bonded to three In; and 2 more. A second learned potential made 191 further searches for saddles and relaxed 200 poses of the adsorbed gas. 9 of the lowest paths were then tried in DFT. The record gives one that runs downhill from the gas if there is one, and otherwise the lowest, preferring those without side reactions. Each saddle has a negative curvature in DFT, and was followed down on both sides. A lower path, or another reaction altogether, may exist. Any barrier between the gas and the path's start wasn't searched for in DFT.", "zero_point_terms": "They are harmonic, from the vibrations of 18 atoms at and around the reacting bonds, with all the others held. Each is for r²SCAN+rVV10's own states, and needn't suit a method whose value is between others. None is given for a value whose free molecule isn't wholly among those atoms.", "warnings": "The optimiser's points go through the program's interface for dynamics, which can warn of a trajectory's energy whenever the search jumps to an unrelated structure. A real change of electronic state at a given structure shows against its single point, and is then listed as a doubt."}, "known_errors": ["This sort of step missed our check against measurements. Against 4 measured apparent activation energies, of silanes with silica's OH and of water with Al–CH₃, with zero-point terms added, r²SCAN+rVV10 was off by 0.27 eV on average (31% of their mean size), and too low in 2. On the same structures the error was 0.26 eV (30%) in HSE06-D3(BJ), 0.28 eV (33%) in rev-vdW-DF2, 0.48 eV (56%) in RPBE. Of 5 differences over 0.3 eV between those cases, r²SCAN+rVV10 had the right sign in 3, and was off by 0.45 eV (55%) on average. One reference was measured in supercritical CO₂, and one is our slope through two measured rates. No barrier of a metal precursor, or on a nitride, was checked. As a rough test of energies, one molecule's ligand exchanges in r²SCAN+rVV10 released this share of a whole cycle's measured heat, which includes the film's condensation: 72% for Al₂O₃.", "In 97 random steps of this kind, searched with one potential, a second search with twice the tries found a path more than 0.1 eV lower, or one with no barrier, in 16, where barriers averaged 0.9 eV. Three slower ones hadn't ended, and neither search can find a mechanism that wasn't among its routes.", "On our structures, mostly of non-metals, VASP's single points repeated 133 of r²SCAN+rVV10's barriers to 0.008 eV on average (1% of their mean size), and 159 reaction energies to 0.012 eV (1%). A finer k-mesh moved such values by under 0.01 eV on average (under 1%), and by 0.17 eV at most.", "Energies are electronic ones, extrapolated to no smearing, with no zero-point, thermal or entropy terms and no spin–orbit coupling. They hold for this slab and coverage, and the slab's size wasn't varied for this case."], "doubts": ["Some of these results are doubtful; see the notes after them."], "reacting_bonds": {"site_and_mechanism": "at an OH bonded to two In, with that group's own hydrogen, from a start that also touches an O atom bonded to three In", "bonds_to_form": ["H137–C148", "In139–O132"], "bonds_to_break": ["O132–H137"], "pairs_that_the_search_drew_together": ["In139–O121"], "bonds_free_to_break_or_stay": ["In139–C148", "In139–N151"]}, "outcome": "One saddle was found on the path.", "values": [{"quantity": "barrier"}, {"quantity": "saddle's energy from the gas"}, {"quantity": "reverse barrier"}, {"quantity": "largest rise"}, {"quantity": "adsorption energy", "definition": "The energy of the adsorbed complex less that of the reactants apart. It's negative where the gas binds. The value includes a change in the gas, in which In139–N151 parted. Only places near the reacting sites were searched.", "eV": {"r²SCAN+rVV10": -1.46, "HSE06-D3(BJ)": -1.59, "rev-vdW-DF2": -1.2, "RPBE": 0.21}, "agreement": "The slab's 3 methods with dispersion agree on the sign, and span 0.39 eV, or 27% of r²SCAN+rVV10's value. RPBE, without dispersion, has the opposite sign to r²SCAN+rVV10."}, {"quantity": "reaction energy", "definition": "The energy of the products apart less that of the reactants apart. It's negative where the step releases energy. The surface after was relaxed from this path's end, and may not be in its lowest form.", "eV": {"r²SCAN+rVV10": -0.79, "HSE06-D3(BJ)": -0.79, "rev-vdW-DF2": -0.72, "RPBE": -0.43}, "agreement": "The slab's 3 methods with dispersion agree on the sign, and span 0.07 eV, or 9% of r²SCAN+rVV10's value. RPBE, without dispersion, has the same sign as r²SCAN+rVV10."}, {"quantity": "reaction energy to the lowest product found", "definition": "The same equation's energy, to the lowest product of a separate search over sites and conformers, which a learned potential proposed and DFT relaxed. No path to that product was calculated. This case's series take this value. Its route or site, before it relaxed: at an OH bonded to three In, with the proton of a neighbour, an OH bonded to three In. In it O128 is bonded to In139, In108, In105 and In115; O129 is bonded to H134, In108, In116 and In106; H134 is bonded to O129; In139 is bonded to C140, O128, C144 and O130.", "eV": {"r²SCAN+rVV10": -1.38, "HSE06-D3(BJ)": -1.47, "rev-vdW-DF2": -1.27, "RPBE": -1.02}, "agreement": "The slab's 3 methods with dispersion agree on the sign, and span 0.20 eV, or 14% of r²SCAN+rVV10's value. RPBE, without dispersion, has the same sign as r²SCAN+rVV10."}, {"quantity": "reaction energy before anything leaves", "definition": "The energy of the path's end less that of the reactants apart.", "eV": {"r²SCAN+rVV10": -1.63, "HSE06-D3(BJ)": -1.6, "rev-vdW-DF2": -1.39, "RPBE": -0.17}, "agreement": "The slab's 3 methods with dispersion agree on the sign, and span 0.24 eV, or 15% of r²SCAN+rVV10's value. RPBE, without dispersion, has the same sign as r²SCAN+rVV10."}, {"quantity": "desorption energy of what leaves", "definition": "The energy of the products apart less that of the path's end. It includes the surface's relaxation afterwards, and no barrier to it was searched for.", "eV": {"r²SCAN+rVV10": 0.84, "HSE06-D3(BJ)": 0.81, "rev-vdW-DF2": 0.67, "RPBE": -0.26}, "agreement": "The slab's 3 methods with dispersion agree on the sign, and span 0.17 eV, or 20% of r²SCAN+rVV10's value. RPBE, without dispersion, has the opposite sign to r²SCAN+rVV10."}], "states": {"about": "All of these are r²SCAN+rVV10's, unless a key names another method. An atom's number is its place in the cell, and a bonded neighbour is any atom within about 1.3 times the sum of the covalent radii, which at a saddle can be a mere contact. Energies count from the surface before the step, with any arriving gas far away. An imaginary wavenumber is from DFT's curvature along a direction that the optimiser's model gave, so its size is a lower limit. Stiff vibrations are the harmonic ones above 1300 cm⁻¹, of the atoms around the reacting bonds alone. A slab's gap and edges are those of the whole thin slab at its k-points, surface states and underside included, so they aren't the material's own. Where a molecule has no bound empty level, its LUMO is a state of its box. The dipole is the whole cell's, and is positive where its positive end is on top.", "in_order": [{"state": "the surface before the step", "is": "a minimum", "lengths_Å": {"O132–H137": 0.96}, "stiff_vibrations_per_cm": [3834], "bonded_neighbours_Å": {"O121": "In113 2.13, In112 2.14, In110 2.21", "O132": "H137 0.96, In117 2.24, In110 2.29", "H137": "O132 0.96"}, "bader_charges_e": {"O121": -1.27, "O132": -1.25, "H137": 0.55}, "gap_eV": {"r²SCAN+rVV10": 1.77, "HSE06-D3(BJ)": 2.74}, "band_edges_from_the_vacuum_eV": {"r²SCAN+rVV10": {"highest_filled": -5.77, "lowest_empty": -4.0}, "HSE06-D3(BJ)": {"highest_filled": -6.43, "lowest_empty": -3.69}}, "dipole_e_Å": 0.02}, {"state": "the arriving gas", "is": "a molecule of InC₇H₁₈N", "lengths_Å": {"In139–C148": 2.2, "In139–N151": 2.41}, "stiff_vibrations_per_cm": [1457, 3027, 3083], "bonded_neighbours_Å": {"In139": "C144 2.18, C140 2.18, C148 2.20, N151 2.41", "C148": "H155 1.09, H154 1.09, C149 1.53, In139 2.20", "N151": "C153 1.46, C152 1.47, C150 1.48, In139 2.41"}, "bader_charges_e": {"In139": 1.26, "C148": -0.32, "N151": -1.07}, "homo_lumo_gap_eV": {"r²SCAN+rVV10": 4.9, "HSE06-D3(BJ)": 5.14}}, {"state": "the adsorbed complex", "is": "a minimum off the path, the lowest that was found with the gas whole, which may lie at another site", "energy_eV": -1.46, "lengths_Å": {"In139–C148": 2.23, "In139–N151": 4.59, "In139–O125": 2.27, "N151–H135": 1.64}, "stiff_vibrations_per_cm": [1485, 2985, 3057, 3821], "bonded_neighbours_Å": {"O125": "In112 2.19, In105 2.20, In116 2.27, In139 2.27", "H135": "O129 1.03", "In139": "C144 2.18, C140 2.21, C148 2.23, O125 2.27", "C148": "H154 1.09, H155 1.10, C149 1.53, In139 2.23", "N151": "C153 1.46, C152 1.47, C150 1.47"}, "bader_charges_e": {"O125": -1.28, "H135": 0.61, "In139": 1.31, "C148": -0.33, "N151": -1.05, "sum over the atoms from the gas": -0.01}, "gap_eV": {"r²SCAN+rVV10": 1.09, "HSE06-D3(BJ)": 1.86}, "dipole_e_Å": -0.16, "other_bonds_since_the_reactants": "O125–In139 formed"}, {"state": "the path's start", "is": "a minimum", "energy_eV": -1.15, "lengths_Å": {"H137–C148": 2.33, "In139–O132": 2.2, "O132–H137": 0.97, "In139–O121": 2.38, "In139–C148": 4.47, "In139–N151": 2.59}, "other_bonds_since_the_reactants": "In117–C148 formed, and In117–O132 parted"}, {"state": "the saddle", "is": "a saddle", "energy_eV": -0.44, "lengths_Å": {"H137–C148": 1.37, "In139–O132": 2.11, "O132–H137": 1.27, "In139–O121": 2.38, "In139–C148": 3.82, "In139–N151": 2.55}, "angles_deg": {"O132–H137–C148": 160, "In139–C148–H137": 37, "H137–O132–In139": 112, "C148–In139–O132": 40, "N151–In139–O132": 77}, "imaginary_wavenumber_per_cm": 1212, "stiff_vibrations_per_cm": [1302, 1388, 1434, 1501, 2974, 3037], "bonded_neighbours_Å": {"O121": "In112 2.13, In113 2.15, In110 2.37, In139 2.38", "O132": "In110 2.05, In139 2.11", "H137": "C148 1.37", "In139": "O132 2.11, O121 2.38, C140 2.18, C144 2.19, N151 2.55", "C148": "H154 1.10, H155 1.10, H137 1.37, C149 1.54, In117 2.64", "N151": "C152 1.46, C153 1.46, C150 1.48, In139 2.55"}, "bader_charges_e": {"O121": -1.29, "O132": -1.24, "H137": 0.41, "In139": 1.49, "C148": -0.31, "N151": -1.05}, "gap_eV": {"r²SCAN+rVV10": 0.91, "HSE06-D3(BJ)": 1.64}, "dipole_e_Å": 0.04, "other_bonds_since_the_reactants": "In117–C148 formed, and In117–O132 parted"}, {"state": "the path's end", "is": "a minimum", "energy_eV": -1.63, "lengths_Å": {"H137–C148": 1.09, "In139–O132": 2.13, "O132–H137": 4.08, "In139–O121": 2.64, "In139–C148": 4.84, "In139–N151": 2.52}, "stiff_vibrations_per_cm": [1397, 1496, 1510, 3000, 3066, 3086], "bonded_neighbours_Å": {"O121": "In113 2.15, In112 2.17, In110 2.28", "O132": "In139 2.13, In110 2.19, In117 2.22", "H137": "C148 1.09", "In139": "O132 2.13, C140 2.17, C144 2.18, N151 2.52, In113 3.50", "C148": "H155 1.09, H137 1.09, H154 1.10, C149 1.52", "N151": "C152 1.46, C153 1.47, C150 1.47, In139 2.52"}, "bader_charges_e": {"O121": -1.28, "O132": -1.27, "H137": -0.01, "In139": 1.44, "C148": 0.03, "N151": -1.06}, "gap_eV": {"r²SCAN+rVV10": 1.45, "HSE06-D3(BJ)": 2.29}, "dipole_e_Å": 0.33, "other_bonds_since_the_reactants": "In113–In139 formed"}, {"state": "the surface after the step", "is": "a minimum", "lengths_Å": {"In139–O132": 2.14, "In139–O121": 2.33}, "bonded_neighbours_Å": {"O121": "In113 2.18, In112 2.20, In139 2.33, In110 2.37", "O132": "In139 2.14, In110 2.18, In117 2.21", "In139": "O132 2.14, O121 2.33, C140 2.16, C144 2.16"}, "bader_charges_e": {"O121": -1.28, "O132": -1.27, "In139": 1.4}, "gap_eV": {"r²SCAN+rVV10": 1.39, "HSE06-D3(BJ)": 2.23}, "band_edges_from_the_vacuum_eV": {"r²SCAN+rVV10": {"highest_filled": -5.57, "lowest_empty": -4.18}, "HSE06-D3(BJ)": {"highest_filled": -6.14, "lowest_empty": -3.91}}, "dipole_e_Å": -0.18}, {"state": "the leaving gas", "is": "a molecule of C₅H₁₃N", "lengths_Å": {"H137–C148": 1.09}, "stiff_vibrations_per_cm": [1400, 1490, 1500, 3032, 3090, 3106], "bonded_neighbours_Å": {"H137": "C148 1.09", "C148": "H137 1.09, H155 1.09, H154 1.09, C149 1.52", "N151": "C153 1.45, C152 1.45, C150 1.46"}, "bader_charges_e": {"H137": 0.0, "C148": 0.05, "N151": -1.04}, "homo_lumo_gap_eV": {"r²SCAN+rVV10": 4.92, "HSE06-D3(BJ)": 5.33}}]}, "structures": {"about": "Positions in Å of the reacting groups and the atoms that hold them, with the vacuum along +z. The slab is periodic in its plane, so two bonded atoms may be printed a cell apart. The minima and saddles are r²SCAN+rVV10's.", "the path's start": "In110 3.57 6.19 14.32; In112 7.39 6.33 14.42; In113 5.29 3.18 14.48; In117 1.92 2.83 14.64; O121 5.59 5.29 14.99; O132 3.17 5.69 16.36; H137 2.67 4.86 16.37; In139 5.15 5.58 17.31; C140 5.39 7.67 17.81; H141 4.42 8.16 17.70; H142 6.10 8.13 17.11; H143 5.76 7.80 18.83; C144 6.45 3.87 17.67; H145 7.36 4.04 17.10; H146 6.71 3.82 18.73; H147 6.04 2.90 17.37; C148 1.65 2.83 16.89; C149 2.77 3.09 17.90; C150 2.44 4.29 18.80; N151 3.63 4.99 19.31; C152 4.35 4.15 20.27; C153 3.22 6.23 19.96; H154 0.74 3.38 17.14; H155 1.39 1.77 16.93; H156 2.93 2.20 18.52; H157 3.73 3.26 17.41; H158 1.86 5.02 18.24; H159 1.81 3.96 19.65; H160 4.66 3.22 19.79; H161 3.72 3.91 21.14; H162 5.24 4.67 20.61; H163 4.10 6.76 20.34; H164 2.53 6.04 20.80; H165 2.73 6.87 19.23", "the saddle": "In110 3.53 6.16 14.34; In112 7.36 6.30 14.44; In113 5.24 3.14 14.50; In117 1.88 2.83 14.49; O121 5.61 5.21 14.95; O132 3.11 5.46 16.23; H137 2.37 4.44 16.39; In139 4.95 5.27 17.24; C140 6.31 6.88 17.81; H141 6.01 7.83 17.37; H142 7.31 6.64 17.45; H143 6.37 6.97 18.90; C144 5.40 3.18 17.70; H145 6.39 2.90 17.33; H146 5.42 3.07 18.79; H147 4.68 2.46 17.30; C148 1.55 3.54 17.01; C149 2.01 3.84 18.45; C150 1.98 5.33 18.82; N151 3.31 5.89 19.09; C152 3.81 5.44 20.39; C153 3.24 7.35 19.06; H154 0.50 3.81 16.90; H155 1.64 2.45 16.92; H156 1.39 3.28 19.16; H157 3.03 3.47 18.58; H158 1.57 5.90 17.99; H159 1.34 5.51 19.70; H160 3.82 4.35 20.43; H161 3.18 5.82 21.21; H162 4.83 5.80 20.54; H163 4.21 7.78 19.32; H164 2.48 7.73 19.76; H165 2.98 7.67 18.04", "the path's end": "In110 3.44 6.03 14.30; In112 7.27 6.28 14.47; In113 5.24 3.14 14.44; In117 1.94 3.01 14.55; O121 5.45 5.21 14.99; O132 2.54 4.73 15.82; H137 1.75 0.98 17.20; In139 4.11 4.90 17.24; C140 4.43 6.99 17.76; H141 3.67 7.62 17.31; H142 5.39 7.31 17.36; H143 4.43 7.14 18.84; C144 5.37 3.20 17.72; H145 6.39 3.41 17.38; H146 5.40 3.05 18.80; H147 5.04 2.27 17.25; C148 1.63 0.88 18.28; C149 2.26 2.09 18.96; C150 1.50 3.36 18.62; N151 2.24 4.60 18.90; C152 2.72 4.66 20.28; C153 1.36 5.74 18.62; H154 0.56 0.79 18.51; H155 2.11 -0.05 18.60; H156 2.27 1.93 20.05; H157 3.29 2.18 18.63; H158 1.28 3.39 17.55; H159 0.54 3.38 19.16; H160 3.44 3.87 20.47; H161 1.89 4.57 21.00; H162 3.22 5.62 20.44; H163 1.91 6.67 18.79; H164 0.47 5.72 19.27; H165 1.06 5.70 17.57"}, "notes_on_the_results": {"doubts": ["The path starts where In139–C148 parted already. No path up to there was converged, so a higher saddle may come first."]}, "run_times": ["search for the step's paths with the learned potential PET-MAD and D3(BJ) (165 atoms): 10,013 s on 16 vCPUs (AMD EPYC).", "first guesses at the step's saddles with the learned potential PET-MAD and D3(BJ) (165 atoms): 541 s on 16 vCPUs (Intel Xeon).", "searches for saddles and their ends with a learned potential, and not DFT, 3 runs (165 atoms): 14 to 214 s each on one shared H100.", "turning groups about their bonds, with no energies: 3 s on 4 vCPUs (AMD EPYC).", "relaxations with a learned potential, and not DFT, 2 runs (146 to 165 atoms): 16 to 39 s each on one shared H100.", "checks of the proposed structures with the learned potential PET-MAD and D3(BJ), 2 runs (165 atoms): 76 to 378 s each on 8 vCPUs (Intel Xeon).", "r²SCAN+rVV10 relaxation in our DFT code, with the learned potential PET-MAD choosing the steps, 12 runs (138 to 165 atoms): 40 to 166 s each on 16 vCPUs (AMD EPYC, Intel Xeon).", "r²SCAN+rVV10 single point in our DFT code, with a search for lower electronic states, 21 runs (138 to 165 atoms): 110 to 540 s each on 16 vCPUs (AMD EPYC, AMD EPYC 9755, Intel Xeon, Intel Xeon 6975P-C, Intel Xeon Platinum 8375C).", "r²SCAN+rVV10 relaxation of a molecule in our DFT code, with the learned potential PET-MAD choosing the steps, 3 runs (19 to 27 atoms): 28 to 97 s each on 8 vCPUs (AMD EPYC, Intel Xeon).", "r²SCAN+rVV10 single point of a molecule in our DFT code, with a search for lower electronic states, 3 runs (19 to 27 atoms): 63 to 103 s each on 8 vCPUs (AMD EPYC, Intel Xeon).", "r²SCAN+rVV10 search for saddles and their ends in our DFT code, with the learned potential PET-MAD choosing the steps, 6 runs (165 atoms): 2,162 to 10,403 s each on 16 vCPUs (AMD EPYC, Intel Xeon).", "search for the lowest product with the learned potential PET-MAD and D3(BJ) (165 atoms): 709 s on 16 vCPUs (AMD EPYC).", "relaxations with the learned potential PET-MAD and D3(BJ) (146 atoms): 160 s on 16 vCPUs (Intel Xeon).", "rev-vdW-DF2 single point in our DFT code, with a search for lower electronic states, 2 runs (138 to 146 atoms): 73 to 124 s each on 16 vCPUs (AMD EPYC, AMD EPYC 9755).", "RPBE single point in our DFT code, with a search for lower electronic states, 2 runs (138 to 146 atoms): 105 to 128 s each on 16 vCPUs (Intel Xeon, Intel Xeon 6975P-C).", "HSE06-D3(BJ) single point in our DFT code, with a search for lower electronic states (146 atoms): 23 s on one H100.", "ωB97M-V single point in our DFT code, with a search for lower electronic states (146 atoms): 45 s on one H100.", "rev-vdW-DF2 single point of a molecule in our DFT code, with a search for lower electronic states, 2 runs (19 to 27 atoms): 35 to 46 s each on 8 vCPUs (AMD EPYC, Intel Xeon).", "RPBE single point of a molecule in our DFT code, with a search for lower electronic states, 2 runs (19 to 27 atoms): 15 to 54 s each on 8 vCPUs (AMD EPYC, Intel Xeon).", "HSE06-D3(BJ) single point of a molecule in our DFT code, with a search for lower electronic states (27 atoms): 32 s on 16 vCPUs (AMD EPYC).", "HSE06-D3(BJ) single point of a molecule in our DFT code, with a search for lower electronic states (19 atoms): 39 s on 8 vCPUs (AMD EPYC).", "HSE06-D3(BJ) single point in our DFT code, with a search for lower electronic states (138 atoms): 16 s on one H200.", "rev-vdW-DF2 single points on 4 structures in our DFT code, with a search for lower electronic states (165 atoms): 595 s on 16 vCPUs (Intel Xeon).", "RPBE single points on 4 structures in our DFT code, with a search for lower electronic states (165 atoms): 467 s on 16 vCPUs (Intel Xeon).", "HSE06-D3(BJ) single points on 4 structures in our DFT code, with a search for lower electronic states (165 atoms): 91 s on one H100.", "r²SCAN+rVV10 force constants by finite differences in our DFT code, 5 runs (138 to 165 atoms): 727 to 3,668 s each on 16 vCPUs (AMD EPYC, Intel Xeon, Intel Xeon 6975P-C, Intel Xeon Platinum 8375C).", "r²SCAN+rVV10 force constants by finite differences in our DFT code, 2 runs (19 to 27 atoms): 246 to 609 s each on 8 vCPUs (AMD EPYC)."]}